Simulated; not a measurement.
{"formula": "SrAg4Ga2", "space_group": "Cmmm", "property": "electric field gradients and quadrupole couplings", "method": {"name": "r²SCAN", "program": "dft", "known_error": "In our tests on 74 crystals, 83 quadrupole couplings of various elements lay typically 10% from the measured ones, and within 25% four times in five, though small ones can be far off."}, "caution": "Some of these results are doubtful; see the notes after them.", "structure": {"cell": {"a": 4.563, "b": 13.783, "c": 4.575}, "sites": [["Sr", "2a", 0, 0, 0], ["Ag", "4i", 0, 0.314, 0], ["Ag", "4j", 0, 0.187, 0.5], ["Ga", "4j", 0, 0.4074, 0.5]], "relaxed_in": "r²SCAN", "starting_structure": "a calculated one from the Alexandria database"}, "values": {"sites": null}, "ground_state": {"method": "r²SCAN", "program": "dft", "energy_above_hull_meV_per_atom": 20, "magnetic_order": "none"}, "notes_on_the_results": {"notes": ["The gradients are for atoms at rest. Vzz is the tensor's principal value of largest size, in 10²¹ V/m², and η its asymmetry. C_Q is the size of eQVzz/h, for ⁶⁹Ga, which has spin 3/2 and Q = +171 mb (Stone, IAEA, INDC(NDS)-0833, 2021). A site's number counts its element's sites in the structure's order. None is given as a value, since a gradient at Ga didn't settle.", "The gradient at Ga didn't settle, since its Vzz of about +0.64 changes by 0.17 on a coarser mesh of k-points.", "Vzz at other sites: Sr +0.20, Ag1 −5.80, Ag2 −4.94. Vzz at Sr is unsure, since it changes much with the k-points.", "At another element's site that isn't called unsure, a coarser mesh of k-points may change the gradient by up to a quarter, or by 0.04 × 10²¹ V/m² where it is small."]}, "run_times": {"this_property": ["r²SCAN single point with electric field gradients, 2 runs (7 atoms): 12 s (1,344 k-points) and 19 s (2,592 k-points) on 16 vCPUs (AMD EPYC)."]}}